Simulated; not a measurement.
{"formula": "Pr2Tl", "space_group": "Pmmn", "property": "surface energy and work function", "of": {"face": "(0 0 1)", "termination": "Tl, with Pr at 0.14 Å beneath it as cut"}, "method": {"name": "r²SCAN on a slab", "program": "our DFT code", "known_error": "In our r²SCAN tests on four faces of Fe and Ni, work functions were 0.25 to 1.0 eV too low, and Fe's mean surface energy matched measurement; other magnets' are untested."}, "notes": ["The slab was started in the crystal's magnetic order, and no other was tried at the face.", "The surface stress is rough: in our test on one face of a metal, it went from 0.8 to 1.9 N/m with the mesh and the thickness.", "The moments are sizes, for each element's outermost atoms, however deep those lie. Each is within a sphere whose radius is about 0.4 of its atom's shortest bond, so a change in that bond at the face changes the value by that alone.", "The cut breaks 20.2 Pr–Tl (3.34 to 3.62 Å) and 10.1 Pr–Pr (3.62 Å) bonds per nm², for the two new faces together.", "The slab is bare and stoichiometric. A learned potential (PET-OMat) chose its cut and starting positions, from which r²SCAN relaxed it. A reconstruction may have been missed, and no other thickness was tried.", "The values leave out spin–orbit coupling.", "The remaining notes are on the crystal's structure and ground state.", "Pr is calculated as trivalent, with its 4f electrons held in the core, so their moment and levels are left out. Its PAW file is pslibrary's, regenerated with an added f projector that was set by agreement with VASP.", "The ground state's values with spin–orbit coupling are our DFT code's without it, plus the changes that VASP finds in r²SCAN, since our DFT code can't add it with our PAW files that hold 4f electrons in the core.", "r²SCAN can give a metal moments that are too large, or that the real one lacks, and can choose the wrong order."], "structure": {"origin_choice": 2, "cell": {"a": 5.666, "b": 6.994, "c": 9.656}, "sites": [["Pr", "2a", 0.25, 0.25, 0.0733], ["Pr", "2b", 0.25, 0.75, 0.4009], ["Pr", "4e", 0.25, 0.5176, 0.736], ["Tl", "2a", 0.25, 0.25, 0.4157], ["Tl", "2b", 0.25, 0.75, 0.0739]], "relaxed_in": "r²SCAN", "starting_structure": "a calculated one from the Materials Project", "slab": {"atoms": 24, "thickness_A": 19.3, "surface_cell": {"a": 5.67, "b": 6.99, "gamma": 90.0}}}, "values": {"surface_energy_J_per_m2": 0.94, "work_function_eV": 3.41, "tensile_surface_stress_averaged_over_directions_N_per_m": 1.1, "outer_atoms_move_out_from_slab_middle_A": {"Tl": -0.21}, "moment_within_spheres_of_topmost_atoms_μB": {"Pr": 0.06}, "their_moment_within_spheres_in_the_crystal_μB": {"Pr": 0.16}}, "ground_state": {"method": "r²SCAN", "program": "our DFT code", "energy_above_hull_meV_per_atom": 0, "magnetic_order_without_4f_moments": "ferromagnetic"}, "notes_on_the_results": {"notes": ["Another cut of this face gives 0.97 J/m², as the mean of its two sides.", "Another cut of this face gives 0.91 J/m², as the mean of its two sides.", "The remaining notes are on the crystal's structure and ground state.", "The crystal's relaxation began in space group P6_3/mmc with 6 atoms in the primitive cell, and didn't keep that symmetry."]}, "run_times": {"this_property": ["The learned potential PET-OMat, first guess at the structure, which DFT may not use (24 atoms): 11 s on 4 vCPUs (AMD EPYC).", "The learned potential PET-OMat, screening and relaxations of candidate slabs, 3 runs (at most 96 atoms): from 1.7 min (1 face) to 6.2 min (14 faces) on 16 vCPUs (AMD EPYC), summing to 9.6 min.", "Our DFT code, r²SCAN relaxation in a fixed cell, 5 runs (spin-polarised, cell with vacuum): from 94 s (24 atoms, 42 k-points, 6 steps) to 6.2 min (48 atoms, 24 k-points, 5 steps) on 16 vCPUs (AMD EPYC), summing to 19 min.", "Our DFT code, r²SCAN single point, 9 runs (spin-polarised): from 1.8 min (24 atoms, 320 k-points) to 4.4 min (48 atoms, 40 k-points, cell with vacuum) on 16 vCPUs (AMD EPYC), summing to 22 min.", "Together these used 13 vCPU-hours.", "These runs were for 5 cuts of its faces together."]}}